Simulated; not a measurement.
{"step": "N• + H₂ → N–H + H", "site": "a dangling bond on N, backed by two Si", "place": "3.2 Å into the amorphous Si₂N₂O from interface 2, Si(001) under Si₂N₂O", "stack": "Si₂N₂O on Si(001)", "series": ["the step X• + H₂ → X–H + H (X is the site's own atom), at the dangling bonds in a stack of Si₂N₂O on Si(001)"], "model": "The clean cell has 244 atoms and is 11.5 × 11.5 Å in the plane. It repeats 18 Å of Si and 10 Å of amorphous Si₂N₂O, with no vacuum. In the plane the Si has r²SCAN's lattice constant (a = 5.444 Å). The film is one small, fully bonded network of about 2.9 g/cm³, which stands in for the glass. The channel's atoms with one, two and three bonds to O or N number 2, 6 and 1 at interface 1, and 2, 6 and 1 at interface 2. The cell is one of 48 networks that were annealed by switching bonds under a model of springs, with eight H atoms on chosen sorts of site. The learned potential PET-MAD relaxed the lowest, and r²SCAN chose among eight for a low energy, a clean gap, a small field in the channel and a usual density. The first choice broke bonds as it aged, and this is a later one. The cell was aged until 47 anneals and pushes with PET-MAD proposed nothing that r²SCAN put 0.01 eV lower. r²SCAN then relaxed its atoms and its period. A real interface has many local structures, and this is only one.", "method": "Plane-wave PAW DFT in our DFT code, with waves that fade out about a cutoff of 510 eV and end at 561, the one k-point (¼, ¼, ¼) and 0.01 eV of Gaussian smearing. A model of springs sketched routes for this step, with its possible partners and the sides from which they meet. PET-MAD and another learned potential followed those, and proposed 3 routes. The meta-GGA r²SCAN took a single point at each one's top, and relaxed the ends of each, with all atoms free in a fixed lattice. It ran a climbing-image nudged elastic band of five inner images on 1 of them. That path dipped under an end, so it was run again from the dip. That path's top came before one of its bonds broke, so it was run again for the part in which that breaks, which is the part given. The screened hybrid HSE06 then relaxed that route's ends and band again. The values in the double range-separated hybrid HISS and the long-range corrected hybrid LC-ωPBE are single points on HSE06's structures. The values in r²SCAN+rVV10 and the GGA RPBE are single points on r²SCAN's structures. The periodic images of each stage's fitted dipole are removed by this study's own model of layered dielectrics. Every functional's start, top and end were solved with a search for lower electronic states. This is one step at one site of one model, and another mechanism can be lower. The energies have no vibrations, tunnelling or temperature.", "known_errors": "Against 10 measured activation energies of H₂'s reaction with dangling bonds and of the H's loss, with zero-point terms, HSE06 was 0.35 eV off on average (16% of their size). That missed our marks, but beat predicting no change between like cases. The others' mean misses were: HISS 0.36 eV (17%), r²SCAN 0.39 eV (18%). At the Si and Ge of a channel, its barriers counted from H₂ in the gas were on average 0.33 eV too low (21%), and its energies to free an H atom 0.48 eV too high (18%). Some of the measured barriers count from H₂ dissolved in the oxide, which could move that first error by 0.1 eV (6%) either way. Those are all in Si, SiGe, SiC or SiO₂, and no other material's, passivant's or step's energy was checked. In 162 cases drawn at random, a wider search from another seed found a top over 0.1 eV lower in r²SCAN for 11, by up to 1.05 eV (65% of its barrier). In 124 cases, VASP's r²SCAN barrier on the same structures differed by 0.01 eV on average (0.9%). A site alone was relaxed once from the clean stack's structure, with no search for lower forms. ", "notes": ["This is only the part of a route in which H245–H246 breaks, and its start is a well on that route. ", "In HSE06, HISS, r²SCAN, r²SCAN+rVV10 and RPBE the start has a hole in the stack's own bands, or on atoms further from the site. Its energy then may depend on this thin cell, so no barrier or reaction energy uses it.", "In LC-ωPBE the start has spin or a change of bonds elsewhere in the stack. Its energy then depends on this thin cell, so no barrier or reaction energy uses it.", "In LC-ωPBE the top has spin or a change of bonds elsewhere in the stack. Its energy then depends on this thin cell, so no barrier or reaction energy uses it."], "conventions": "The reaction energy is the end's less the start's. Each is this route's own local minimum, with the reactants or the products side by side, and their lowest form can lie well under it. Atoms keep their numbers in the clean stack, but for added ones and the site's own H, which follow those, and z runs across the layers. Each near atom is given in one periodic image, so a bond may cross the cell's edge. An IAO charge is an atom's charge in our DFT code's intrinsic atomic orbitals.", "bonds_in_HSE06": {"broken": ["H245–H246"], "formed": ["N171–H245"]}, "reverse_barrier_eV": {"HSE06": 0.92, "HISS": 1.16, "r²SCAN": 0.64, "r²SCAN+rVV10": 0.65, "RPBE": 0.39}, "eV over the neutral dangling bond alone and H₂ in the gas": {"top": {"HSE06": 0.56, "HISS": 0.71}, "end": {"HSE06": -0.36, "HISS": -0.46, "LC-ωPBE": -0.49}}, "eV over the neutral passivated site alone and a free H atom": {"top": {"HSE06": 1.16, "HISS": 1.4, "r²SCAN": 0.69, "r²SCAN+rVV10": 0.61, "RPBE": 0.78}, "end": {"HSE06": 0.24, "HISS": 0.24, "LC-ωPBE": 0.23, "r²SCAN": 0.05, "r²SCAN+rVV10": -0.04, "RPBE": 0.39}}, "reaction_energy_between_the_separated_parts_eV": {"HSE06": -0.6, "HISS": -0.69, "LC-ωPBE": -0.72}, "paths": {"HSE06": {"distance_along_it_angstrom": [0.0, 0.5, 0.89, 1.42, 1.91, 2.49, 3.03], "uncorrected_energy_eV": [0.0, 0.13, 0.0, -0.04, -0.7, -0.77, -0.79], "lengths_angstrom": {"N171–H245": [1.97, 1.88, 1.83, 1.38, 1.01, 1.01, 1.01], "H245–H246": [0.76, 0.76, 0.76, 0.86, 1.49, 1.77, 1.94]}}, "r²SCAN": {"distance_along_it_angstrom": [0.0, 0.46, 0.85, 1.3, 1.8, 2.32, 2.97], "uncorrected_energy_eV": [0.0, 0.02, 0.07, 0.17, -0.39, -0.44, -0.47], "lengths_angstrom": {"N171–H245": [1.98, 1.9, 1.76, 1.44, 1.02, 1.01, 1.01], "H245–H246": [0.76, 0.76, 0.77, 0.84, 1.46, 1.71, 1.93]}}}, "hydrogen's_vibrations_in_r²SCAN": {"moving_atoms_with_all_others_held": ["H245", "H246"], "harmonic_modes_per_cm": {"start": [247, 499, 661, 710, 857, 4120], "top": ["622i", 338, 484, 920, 1085, 2557], "end": [253, 380, 455, 594, 1067, 3428], "H₂ in the gas": [4437]}, "zero_point_energy_to_add_eV": {"barrier": {"H": -0.106, "D": -0.075}, "top_over_H₂_in_the_gas": {"H": 0.06, "D": 0.04}, "reverse_barrier": {"H": -0.049, "D": -0.035}, "reaction_energy": {"H": -0.057, "D": -0.04}}}, "rates": {"about": "Estimates as (kT/h) exp(−barrier/kT), with any zero-point term above, and with no entropy or tunnelling. They are for atoms that already lie as at that end, so the supply of a reactant isn't in them. A barrier under 0.15 eV has none, nor has a path with no top between its ends, or an end that is held or that lies over a dip. The isotope ratio is from the harmonic partition functions of the modes above. An error of 0.1 eV is a factor of 18 at 125 °C, and of 6 at 400 °C.", "reverse at 125 °C": {"log10_per_second": {"HSE06": 1.9, "HISS": -1.1, "r²SCAN": 5.4, "r²SCAN+rVV10": 5.3, "RPBE": 8.6}, "spread_in_decades": 9.7, "rate_over_that_with_D_for_every_moving_H": 2.0}, "reverse at 400 °C": {"log10_per_second": {"HSE06": 6.6, "HISS": 4.8, "r²SCAN": 8.7, "r²SCAN+rVV10": 8.6, "RPBE": 10.6}, "spread_in_decades": 5.8, "rate_over_that_with_D_for_every_moving_H": 1.8}}, "electrons_in_HSE06": {"gap of Si, eV": 1.13, "start": {"iao_charges": {"H245": 0.07, "H246": -0.1, "N171": -1.19}, "hirshfeld_spins": {"Si15": 0.02, "Si84": 0.01, "N142": 0.01, "Si5": 0.01}}, "top": {"iao_charges": {"H245": 0.06, "H246": -0.06, "N171": -1.04}, "hirshfeld_spins": {"N171": 0.31, "N167": 0.1}, "localised orbitals over the valence edge of Si": [{"eV": -0.22, "spin": "down", "filling": 1.0, "largest_shares": {"N171": 0.24, "N167": 0.08}}, {"eV": -0.17, "spin": "down", "filling": 0.0, "largest_shares": {"N171": 0.27, "N167": 0.09}}]}, "end": {"iao_charges": {"H245": 0.31, "H246": 0.0, "N171": -1.04}, "hirshfeld_spins": {"H246": 0.64}}}, "ends_in_HSE06": {"start": [{"atom": "H245", "bonds_angstrom": {"H246": 0.757}}, {"atom": "H246", "bonds_angstrom": {"H245": 0.757}}, {"atom": "N171", "bonds_angstrom": {"Si187": 1.634, "Si219": 1.635}, "bond_angles_degrees": [117.5]}], "end": [{"atom": "H245", "bonds_angstrom": {"N171": 1.009}}, {"atom": "H246", "bonds_angstrom": {}}, {"atom": "N171", "bonds_angstrom": {"H245": 1.009, "Si219": 1.698, "Si187": 1.708}, "bond_angles_degrees": [115.3, 119.3, 122.6]}]}, "near_atoms_in_HSE06_angstrom": {"start": {"H246": [-0.21, -0.16, -0.21], "H245": [-0.15, 0.58, -0.08], "H170": [1.23, 0.11, -1.25], "O234": [0.96, -1.8, 1.07], "O232": [-2.27, 0.56, 1.13], "N171": [0.02, 2.54, 0.04], "N169": [1.69, -0.34, -2.05], "N125": [-0.09, -2.46, -1.29], "Si198": [-1.99, -0.83, 1.9], "Si206": [0.43, -1.37, -2.65], "Si204": [1.04, -2.89, -0.13], "N162": [-2.28, -1.97, 0.63], "Si175": [-3.37, 0.54, -0.1], "N121": [-0.75, -0.23, -3.32], "N151": [-2.92, 0.43, -1.75], "Si219": [-0.33, 3.06, -1.47], "N122": [0.53, 2.34, -2.78], "Si187": [-0.07, 3.63, 1.25], "O233": [-0.06, 2.89, 2.74], "O228": [-1.85, 2.9, -2.02], "N127": [3.08, 2.76, 0.14], "N167": [-0.38, 4.82, -1.49], "N147": [1.38, 4.67, 1.42], "N164": [-1.34, 4.8, 1.19]}, "top, those over 0.1 Å from the start": {"H246": [0.0, 0.0, 0.0], "H245": [0.03, 0.76, 0.05]}, "end, those over 0.1 Å from the start": {"H246": [-0.52, -0.03, -0.63], "H245": [-0.15, 1.6, 0.36], "H170": [1.33, -0.05, -1.15], "O234": [0.96, -1.7, 1.0], "O232": [-2.12, 0.51, 1.03], "Si187": [-0.06, 3.72, 1.32], "N167": [-0.33, 4.77, -1.38]}}, "run_times": ["r²SCAN relaxation in our DFT code (244 atoms): 43 s on 16 vCPUs (AMD EPYC).", "r²SCAN single point with a search for lower states in our DFT code (244 atoms): 87 s on 16 vCPUs (AMD EPYC).", "sketches of the reaction's routes from a model of springs: 3 s on 2 vCPUs (AMD EPYC).", "searches for saddles and their ends with a learned potential, and not DFT (245 atoms): 32 s on one shared H100.", "r²SCAN single point in our DFT code, 3 runs (245 atoms): 50 to 93 s each on 16 vCPUs (AMD EPYC).", "r²SCAN relaxation of a reaction's end in our DFT code, 7 runs (243 to 245 atoms): 118 to 686 s each on 16 vCPUs (AMD EPYC, Intel Xeon).", "search of the reaction's routes with the learned potential PET-MAD (245 atoms): 857 s on 16 vCPUs (Intel Xeon).", "r²SCAN elastic band in our DFT code, 2 runs (245 atoms): 5,381 to 5,488 s each on 16 vCPUs (AMD EPYC, Intel Xeon 6975P-C).", "r²SCAN relaxation of a reaction's end in our DFT code, 4 runs (245 atoms): 12 to 21 s each on one H100.", "r²SCAN elastic band in our DFT code (245 atoms): 123 s on one H100.", "r²SCAN single point with a search for lower states in our DFT code, 4 runs (243 to 245 atoms): 14 to 21 s each on one H100.", "HSE06 relaxation in our DFT code (244 atoms): 251 s on 16 vCPUs (AMD EPYC).", "HSE06 single point with a search for lower states in our DFT code (244 atoms): 364 s on 32 vCPUs (AMD EPYC).", "HSE06 relaxation of a reaction's end in our DFT code, 3 runs (243 to 245 atoms): 24 to 43 s each on one H100.", "HSE06 elastic band in our DFT code (245 atoms): 510 s on one H100.", "HSE06 single point with a search for lower states in our DFT code, 4 runs (243 to 245 atoms): 35 to 76 s each on one H100.", "HISS single point with a search for lower states in our DFT code, 4 runs (243 to 245 atoms): 60 to 120 s each on one H100.", "HISS single point with a search for lower states in our DFT code (244 atoms): 365 s on 32 vCPUs (AMD EPYC).", "RPBE single point with a search for lower states in our DFT code, 4 runs (243 to 245 atoms): 12 to 17 s each on one H100.", "RPBE single point with a search for lower states in our DFT code (244 atoms): 56 s on 16 vCPUs (AMD EPYC).", "r²SCAN+rVV10 single point with a search for lower states in our DFT code, 3 runs (245 atoms): 14 to 20 s each on one H100.", "r²SCAN+rVV10 single point with a search for lower states in our DFT code, 2 runs (243 to 244 atoms): 101 to 597 s each on 16 vCPUs (AMD EPYC, Intel Xeon).", "LC-ωPBE single point with a search for lower states in our DFT code, 4 runs (243 to 245 atoms): 59 to 167 s each on one H100.", "LC-ωPBE single point with a search for lower states in our DFT code (244 atoms): 57 s on one H200.", "r²SCAN displacements of hydrogen in our DFT code, 3 runs (245 atoms): 1,017 to 1,212 s each on 16 vCPUs (Intel Xeon)."]}